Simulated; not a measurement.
{"formula": "KCuTiTeSeS", "space_group": "P2_1/m", "property": "relaxed structure and formation energy", "method": {"name": "r²SCAN", "program": "dft", "known_error": "On compounds other than oxides and halides in our tests, it missed measured formation enthalpies by 0.06 eV per atom and volumes by 1.6% on average. Its competing phases and elements may have used any of our builds. Put on one zero, their energies agreed within 0.13 meV per atom in nine of ten, but about one magnetic run in fifty ended in another state."}, "notes": ["A learned potential took the relaxation's first steps, and DFT finished it. No distortion of lower symmetry was looked for, except any that an order of spins or orbitals brings, so the crystal may be unstable against one.", "The values with spin–orbit coupling rest on a further run, with no atom moved. All the others leave it out.", "The hull is built from a list of measured and predicted phases of these elements, in the same method. Most of those were relaxed by a learned potential and then loosely by DFT, which in a few left the potential's cell as it was.", "In our tests the cohesive energies of 22 transition metals missed by 0.4 eV per atom on average, and a compound carries its elements' errors in proportion.", "Our list of phases has no other structure of this formula, so none was compared.", "r²SCAN puts Cu's and Ag's filled d levels too high, so such a compound's gap is typically 0.6 to 1.1 eV too narrow, and can close."], "caution": "Some of these results are doubtful; see the notes after them.", "structure": {"cell": {"a": 8.39, "b": 3.812, "c": 9.644, "beta": 113.4}, "sites": [["K", "2e", 0.2102, 0.25, 0.2106], ["Cu", "2e", 0.4185, 0.25, 0.9011], ["Ti", "2e", 0.825, 0.25, 0.346], ["Te", "2e", 0.4078, 0.25, 0.6333], ["Se", "2e", 0.7427, 0.25, 0.0628], ["S", "2e", 0.9765, 0.25, 0.6291]], "relaxed_in": "r²SCAN", "before_relaxation": {"source": "a calculated one from the Open Quantum Materials Database", "space_group": "P2_1/m", "cell": {"a": 8.433, "b": 3.796, "c": 9.693, "beta": 113.85}, "sites": [["K", "2e", 0.2085, 0.25, 0.2107], ["Cu", "2e", 0.4174, 0.25, 0.8987], ["Ti", "2e", 0.8254, 0.25, 0.3475], ["Te", "2e", 0.4081, 0.25, 0.6315], ["Se", "2e", 0.7452, 0.25, 0.0636], ["S", "2e", 0.9755, 0.25, 0.6285]]}}, "values": {"formation_energy_eV_per_atom": -1.089, "energy_above_hull_meV_per_atom": 32, "cohesive_energy_eV_per_atom": 3.95, "band_gap_eV": 0.16, "gap_is_direct": false, "least_direct_gap_eV": 0.18, "density_g_per_cm3": 4.57, "volume_Å3_per_atom": 23.59, "magnetic_order": "none", "formation_energy_with_spin_orbit_eV_per_atom": -1.087, "band_gap_with_spin_orbit_eV": 0.15, "least_direct_gap_with_spin_orbit_eV": 0.17, "dimensions_of_bonding": 3, "is_polar": false, "nearest_neighbours_Å": {"Cu–Se": 2.44, "Ti–S": 2.48, "Cu–Te": 2.55, "K–S": 3.23}, "neighbours": {"K": "2 S at 3.23 Å, 3 Se (2 at 3.40 and 1 at 3.60 Å) and 3 Te (2 at 3.51 and 1 at 3.74 Å)", "Cu": "3 Se (2 at 2.44 and 1 at 2.54 Å), 1 Te at 2.55 Å, 2 Cu at 2.66 Å and 2 Ti at 3.10 Å [CuSe₃Te tetrahedron, angles 103 to 116°]", "Ti": "3 S (2 at 2.48 and 1 at 2.51 Å), 1 Se at 2.54 Å, 2 Te at 2.79 Å and 2 Cu at 3.10 Å [TiS₃SeTe₂ octahedron, angles 82 to 101°]", "Te": "1 Cu at 2.55 Å, 2 Ti at 2.79 Å and 3 K (2 at 3.51 and 1 at 3.74 Å)", "Se": "3 Cu (2 at 2.44 and 1 at 2.54 Å), 1 Ti at 2.54 Å and 3 K (2 at 3.40 and 1 at 3.60 Å)", "S": "3 Ti (2 at 2.48 and 1 at 2.51 Å) and 2 K at 3.23 Å"}, "shortest_distances_of_other_pairs_Å": {"Ti–Ti": 3.76, "K–K": 3.81, "K–Ti": 3.94}, "lowest_mixture_of_other_formulas": [{"formula": "K2Cu2TiSe4", "space_group": "P4_2/mcm", "share_of_atoms": 0.333, "formation_energy_eV_per_atom": -1.116, "structure_is_from": "our own calculations"}, {"formula": "K2Cu2TiTe4", "space_group": "C222", "share_of_atoms": 0.333, "formation_energy_eV_per_atom": -0.836, "structure_is_by_analogy": true}, {"formula": "KTi3S6", "space_group": "R-3", "share_of_atoms": 0.154, "formation_energy_eV_per_atom": -1.623, "structure_is_by_analogy": true}, {"formula": "CuTi2S4", "space_group": "Fd-3m", "share_of_atoms": 0.13, "formation_energy_eV_per_atom": -1.359, "structure_is_from": "the Materials Project"}, {"formula": "KTi3Se6", "space_group": "R-3", "share_of_atoms": 0.031, "formation_energy_eV_per_atom": -1.409, "structure_is_from": "our own calculations"}, {"formula": "Te", "share_of_atoms": 0.018}], "energy_above_that_mixture_meV_per_atom": 32}, "notes_on_the_results": {"notes": ["With a gap as narrow as this crystal's, r²SCAN can put the wrong valley lowest, as it does in Ge.", "Through its 1 Te and 3 Se, Cu shares edges with 2 Cu and 2 Ti, and corners with 2 Cu (Cu–Se–Cu 103°) and 1 Ti. Through its 2 Te, 1 Se and 3 S, Ti shares edges with 2 Cu and 4 Ti, and a corner with 1 Cu. That count leaves out K.", "The formation energy is relative to bcc K, fcc Cu, ω-Ti (lower in r²SCAN than its usual form), trigonal Te, trigonal Se and orthorhombic S₈.", "No moments survive from a start with parallel spins.", "The band gap is indirect, from Γ to the zone-boundary point k = (0, 0, 0.5). The least direct gap lies at Γ. Here k is in the reciprocal axes of the conventional cell.", "Spin–orbit coupling changes the gap by at most a third, and on average narrows the direct gaps by under a third of the least one, so the bands are taken not to be inverted by it."]}, "run_times": {"relaxation_and_ground_state": ["The learned potential PET-MAD, first guess at the structure, which DFT may not use (12 atoms): 12 s on 4 vCPUs (AMD EPYC).", "r²SCAN single point, 5 runs (12 atoms): from 12 s (48 k-points, light settings) to 39 s (48 k-points, spin-polarised, light settings) on 4 vCPUs (Intel Xeon), summing to 2.0 min.", "r²SCAN single point (12 atoms, 192 k-points): 11 s on 16 vCPUs (Intel Xeon).", "r²SCAN relaxation (12 atoms, 72 k-points, 6 steps): 18 s on 16 vCPUs (Intel Xeon).", "r²SCAN single point with band energies (12 atoms, 80 k-points, bands at 148 k-points): 14 s on 16 vCPUs (Intel Xeon).", "r²SCAN single point with band energies (12 atoms, 80 k-points, bands at 22 k-points): 25 s on 4 vCPUs (Intel Xeon).", "r²SCAN+SOC single point with band energies, 2 runs (12 atoms, 48 k-points): 23 s (bands at 13 k-points) and 27 s (with a search for the band edges over many further k-points) on 16 vCPUs (Intel Xeon).", "Together these used 35 vCPU-minutes."]}}